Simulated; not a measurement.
{"material": "HfO2 with Y on 6.25% of the cation sites and compensating vacancies on 1.56% of the O sites, with the dopants in quasi-random arrangement 3, stress-free", "series": ["HfO2 with 2 Y on cation sites and 1 anion vacancy, in a cell of 32 formula units, stress-free: the dopants' arrangement changes", "HfO2 with 2 X on cation sites and 1 anion vacancy, in a cell of 32 formula units, with the dopants in quasi-random arrangement 3, stress-free: the element X changes", "HfO2 with 2n Y on cation sites and n anion vacancies, in a cell of 32 formula units, with the dopants in quasi-random arrangement 3, stress-free: the number n changes"], "method": "Plane-wave PAW DFT in our DFT code, with static nuclei, in a neutral periodic cell of 32 formula units, Hf30Y2O63. Structures were searched with the learned potential PET-MAD, which also proposed the steps, and relaxed on r²SCAN+rVV10's forces at the k-point (¼, ¼, ¼). Values in r²SCAN, PBEsol and LDA are each relaxed again in that functional, on its own lattice, and HSE06's are single points on the r²SCAN+rVV10 structures. Energies, gaps and charges are taken on four k-points that include Γ, after a search for lower electronic states, which also tries spin in the main method, and in the others if the gap is narrow. A gap is between the last filled and the first empty level there, a defect's included. The smooth cutoff is centred at 570 eV, or 510 eV in HSE06. The cell's edges are free and its angles held. The polar phase's long axis is a, its polar and spacer layers alternate along b, and its polar axis is c. Space groups are those of the pure oxides. The starting state was tested for a plateau by relaxing its atoms further, towards 0.001 eV/Å, and then its cell if they moved, and any fall of over 0.5 meV per formula unit was kept. The reversed states and any minimum on a route weren't tested so. The cations are in one fixed quasi-random arrangement. Coordinations are Hoppe's effective ones, with their weighted bond lengths. The dopants' and vacancies' sites aren't searched again in the reversed state, so it can differ in energy. Uniform reversal is a climbing elastic band on which the rows of anions along c are held in step, as is the ions' net shift along a and b. The atoms are otherwise free. A barrier is its top over the starting state. That top wasn't tested for a second unstable direction, so a lower way may lie beside it. The polarisation is half the charge that a reversal moves along c, by Berry phases. Those phases, and the images' and the reversed state's energies, are at (¼, ¼, ¼). The steepest slope is the field along c at which the band's own path would run downhill throughout. Nothing is relaxed in a field, so it only estimates the intrinsic coercive field. Real films switch by nuclei and moving walls, at lower fields. The free path holds no atoms, and its barrier depends on the cell's size. It was searched with PET-MAD, on which its way between the saddles rests. The other methods have only the saddle that is highest in the main one.", "known_errors": ["The checks against measurements give mean differences, for r²SCAN+rVV10 unless another method is named. Our marks were set beforehand. A value's is in brackets, and changes between compositions or stresses have to be within 50% of their size, with 80% going the right way.", "The polarisation by the tetragonal route, against spontaneous ones inferred from Y-doped HfO2 films: 12% off on 3 values (mark 20%). This met our marks.", "That polarisation, against √3 times the remanent one of (111) HfO2 films with Ce, Y or Zr: 2.1 times as large on 5 values (mark 20%); the changes are 46% off; 2 of 2 go the right way. This missed our marks. A remanent value counts only the part of a film that is polar and switches.", "The steepest slope of a uniform reversal's energy against its polarisation, on the route where it's least, against the coercive fields along c of (111) HfO2 films with Ce, Y or Zr: 7.7 times as large on 5 values (mark 50%). This missed our marks. Films switch by nuclei and moving walls.", "Barriers have no measured values. Other dopants weren't checked, nor the effects of vacancies or strain.", "VASP's r²SCAN+rVV10 differs by 4% on 22 barriers (of 74 meV per formula unit on average).", "In undoped crystals, on 24 barriers (of 106 meV per formula unit on average), the differences from the RPA are 5% for r²SCAN+rVV10, 7% for r²SCAN, 5% for PBEsol, 9% for LDA and 12% for HSE06.", "The free path is searched twice, the second time harder, and the lower sound one is kept. ", "Our DFT code warns that the Berry phases' mesh is coarse, but 2×2×4 k-points changed 15 polarisations by 0.3% at most.", "Another quasi-random arrangement of the dopants changed 48 uniform barriers by 11% on average, and 37 meV per formula unit at most."], "starting_state": {"r²SCAN+rVV10": {"a_b_c_A": [5.24, 5.042, 5.078], "volume_per_cation_site_A3": 33.54, "by_element": {"Y": {"coordination": 6.8, "bond_A": 2.279, "bader_charge_e": 2.25}, "Hf": {"coordination": 6.7, "bond_A": 2.128, "bader_charge_e": 2.73}, "O": {"coordination": 3.4, "bond_A": 2.133, "bader_charge_e": -1.37}}, "mean_anion_shifts_from_fluorite_A": {"tetragonal_along_a": 0.331, "polar_along_c": 0.267, "antipolar_along_c": 0.266}}, "gap_eV": {"r²SCAN+rVV10": 4.1, "HSE06": 5.22}}, "uniform_reversal": {"by the tetragonal structure": {"motion": "The threefold oxygens go back through their fluorite sites, and the same layers end polar.", "barrier_meV_per_formula_unit": {"r²SCAN+rVV10": 54.6, "r²SCAN": 57.5, "PBEsol": 51.2, "LDA": 49.2, "HSE06": 50.9}, "polarisation_uC_per_cm2": {"r²SCAN+rVV10": 49.2, "r²SCAN": 47.5, "PBEsol": 49.6, "LDA": 51.7}, "steepest_slope_as_a_field_there_and_back_MV_per_cm": {"r²SCAN+rVV10": [13.6, 13.1], "r²SCAN": [16.8, 13.5], "PBEsol": [12.9, 12.4], "LDA": [12.7]}, "reversed_state's_energy_meV_per_formula_unit": {"r²SCAN+rVV10": 9.5, "r²SCAN": 9.0, "PBEsol": 8.7, "LDA": 9.4}, "r²SCAN+rVV10": {"tetragonal_minimum": "yes", "anions'_mean_travel_against_the_cations_A": 0.535, "effective_charge_of_an_anion_over_that_travel_e": -1.95, "images": {"charge_switched_uC_per_cm2": [0.0, 6.1, 12.5, 19.6, 28.3, 37.7, 49.9, 61.8, 71.8, 79.0, 85.8, 92.1, 98.4], "energy_meV_per_formula_unit": [0.0, 25.0, 42.2, 49.4, 44.7, 38.9, 47.0, 54.7, 49.0, 33.4, 16.9, 9.5], "largest_force_left_eV_per_A": 0.04}}, "top": {"r²SCAN+rVV10": {"a_b_c_A": [5.2, 5.075, 5.077], "volume_per_cation_site_A3": 33.49, "by_element": {"Y": {"coordination": 7.3, "bond_A": 2.296, "bader_charge_e": 2.26}, "Hf": {"coordination": 6.3, "bond_A": 2.123, "bader_charge_e": 2.73}, "O": {"coordination": 3.2, "bond_A": 2.131, "bader_charge_e": -1.37}}, "mean_anion_shifts_from_fluorite_A": {"tetragonal_along_a": 0.273, "polar_along_c": -0.112, "antipolar_along_c": -0.082}}, "gap_eV": {"r²SCAN+rVV10": 4.54, "HSE06": 5.67}}}, "with the layers changing roles": {"motion": "The spacer layers turn polar as the polar ones turn into spacers. Halfway is the Pbcn structure, or the tetragonal one where the antipolar shift vanishes.", "barrier_meV_per_formula_unit": {"r²SCAN+rVV10": 99.9, "r²SCAN": 70.8, "PBEsol": 96.0, "HSE06": 56.3}, "HSE06_along_the_band": {"about": "The r²SCAN+rVV10 top is image 4, where the start is 0. HSE06 was run on each inner image whose r²SCAN+rVV10 energy over the start is positive and exceeds 80% of HSE06's at that top, and its highest counts as its top. Its own path wasn't relaxed.", "energy_by_image_meV_per_formula_unit": {"2": 36.2, "3": 56.3, "4": 52.9, "5": 39.5, "6": 28.5, "7": 39.7, "8": 51.1, "9": 54.2, "10": 34.6}}, "another_way": "In r²SCAN+rVV10 this band keeps an antipolar shift halfway, as the Pbcn structure does. A second band to the same state, begun by the tetragonal structure, has a barrier of 49.8 meV per formula unit. So this route's other values aren't for the lowest way to that state. It's also under the other routes' barriers to reversal.", "polarisation_uC_per_cm2": {"r²SCAN+rVV10": 49.4, "r²SCAN": 47.5, "PBEsol": 49.5, "LDA": 51.6}, "steepest_slope_as_a_field_there_and_back_MV_per_cm": {"r²SCAN+rVV10": [17.6, 18.0], "r²SCAN": [14.1, 14.4], "PBEsol": [16.7, 16.8]}, "reversed_state's_energy_meV_per_formula_unit": {"r²SCAN+rVV10": -0.2, "r²SCAN": -0.1, "PBEsol": 1.6, "LDA": 2.3}, "no_field": "In LDA the band takes another way, or is too irregular for one.", "antipolar_shift_near_halfway_A": {"r²SCAN+rVV10": 0.38, "r²SCAN": 0.39, "PBEsol": 0.39, "LDA": 0.01}, "r²SCAN+rVV10": {"anions'_mean_travel_against_the_cations_A": 0.539, "effective_charge_of_an_anion_over_that_travel_e": -1.95, "images": {"charge_switched_uC_per_cm2": [0.0, 10.1, 21.4, 32.2, 42.5, 47.1, 50.2, 53.5, 57.2, 67.5, 78.0, 88.7, 98.7], "energy_meV_per_formula_unit": [0.0, 16.0, 55.2, 88.6, 100.0, 96.9, 94.0, 97.0, 99.4, 86.6, 53.4, 15.1, -0.2], "largest_force_left_eV_per_A": 0.08}}, "top": {"r²SCAN+rVV10": {"a_b_c_A": [5.54, 5.01, 5.164], "volume_per_cation_site_A3": 35.83, "by_element": {"Y": {"coordination": 6.1, "bond_A": 2.263, "bader_charge_e": 2.27}, "Hf": {"coordination": 5.7, "bond_A": 2.079, "bader_charge_e": 2.73}, "O": {"coordination": 2.9, "bond_A": 2.087, "bader_charge_e": -1.37}}, "mean_anion_shifts_from_fluorite_A": {"tetragonal_along_a": 0.482, "polar_along_c": 0.043, "antipolar_along_c": 0.319}}, "gap_eV": {"r²SCAN+rVV10": 4.12, "HSE06": 5.25}}}, "across the cation planes": {"motion": "The threefold oxygens go on through a plane of cations, by the Pbcm structure. That moves charge the opposite way to the other two routes.", "barrier_meV_per_formula_unit": {"r²SCAN+rVV10": 183.8, "r²SCAN": 194.6, "PBEsol": 180.9, "LDA": 179.7, "HSE06": 210.0}, "polarisation_uC_per_cm2": {"r²SCAN+rVV10": 69.0, "r²SCAN": 70.0, "PBEsol": 68.7, "LDA": 68.6}, "steepest_slope_as_a_field_there_and_back_MV_per_cm": {"r²SCAN+rVV10": [19.4, 20.2], "r²SCAN": [19.8, 21.2], "PBEsol": [19.7, 21.0], "LDA": [20.5, 21.4]}, "reversed_state's_energy_meV_per_formula_unit": {"r²SCAN+rVV10": 11.0, "r²SCAN": 11.2, "PBEsol": 9.9, "LDA": 9.7}, "r²SCAN+rVV10": {"anions'_mean_travel_against_the_cations_A": 0.72, "effective_charge_of_an_anion_over_that_travel_e": -2.04, "images": {"charge_switched_uC_per_cm2": [0.0, 7.5, 18.1, 32.4, 50.0, 70.5, 90.2, 106.8, 120.3, 130.7, 138.0], "energy_meV_per_formula_unit": [0.0, 10.4, 48.2, 105.1, 160.0, 183.6, 162.2, 111.6, 55.4, 20.5, 11.0], "largest_force_left_eV_per_A": 0.06}}, "top": {"r²SCAN+rVV10": {"a_b_c_A": [5.262, 5.009, 4.992], "volume_per_cation_site_A3": 32.89, "by_element": {"Y": {"coordination": 6.4, "bond_A": 2.256, "bader_charge_e": 2.23}, "Hf": {"coordination": 6.1, "bond_A": 2.113, "bader_charge_e": 2.71}, "O": {"coordination": 3.1, "bond_A": 2.108, "bader_charge_e": -1.36}}, "mean_anion_shifts_from_fluorite_A": {"tetragonal_along_a": 0.347, "polar_along_c": 0.623, "antipolar_along_c": 0.622}}, "gap_eV": {"r²SCAN+rVV10": 3.9, "HSE06": 4.94}}}}, "easiest_uniform_route": {"r²SCAN+rVV10": "with the layers changing roles", "note": "r²SCAN+rVV10 counts the second band with the layers changing roles. The other methods have only the first bands."}, "lowest_free_path_found": {"search": "PET-MAD relaxed 14 paths, towards 3 reversed states. The one that was kept, by its r²SCAN+rVV10 top, began as the route by the tetragonal structure, taken as a moving front. It has 2 high summits in PET-MAD, of which r²SCAN+rVV10 refined 1. No path began from the second, lower band with the layers changing roles, which might have led to a lower one.", "barrier_meV_per_formula_unit": {"r²SCAN+rVV10": 43.6, "r²SCAN": 43.4, "PBEsol": 40.7, "LDA": 37.5, "HSE06": 39.8}, "r²SCAN+rVV10": {"barrier_eV_per_cell": 1.4, "barrier_over_the_lowest_uniform_one": 0.88, "rows_of_oxygen_at_the_top": {"under a fifth of the way": 2, "on their way": 6, "over four fifths of the way": 0}}, "top": {"r²SCAN+rVV10": {"a_b_c_A": [5.197, 5.074, 5.084], "volume_per_cation_site_A3": 33.51, "by_element": {"Y": {"coordination": 7.3, "bond_A": 2.307, "bader_charge_e": 2.26}, "Hf": {"coordination": 6.5, "bond_A": 2.125, "bader_charge_e": 2.73}, "O": {"coordination": 3.3, "bond_A": 2.134, "bader_charge_e": -1.37}}, "mean_anion_shifts_from_fluorite_A": {"tetragonal_along_a": 0.275, "polar_along_c": 0.104, "antipolar_along_c": 0.106}}, "gap_eV": {"r²SCAN+rVV10": 4.66, "HSE06": 5.8}}}, "changes": {"from": "HfO2 with Y on 6.25% of the cation sites and compensating vacancies on 1.56% of the O sites, stress-free", "the barrier to uniform reversal by the tetragonal structure, in meV per formula unit": {"r²SCAN+rVV10": -11.8, "r²SCAN": -8.6, "PBEsol": -10.8, "LDA": -11.0, "HSE06": -10.1, "methods_agree_on_the_sign": "yes"}, "the barrier to uniform reversal with the layers changing roles, in meV per formula unit": {"r²SCAN+rVV10": 3.9, "r²SCAN": 1.6, "PBEsol": 3.4, "HSE06": -1.0, "methods_agree_on_the_sign": "too close to tell among these, but there is no value in LDA", "note": "The other case's record lists a doubt on this."}, "the barrier to uniform reversal across the cation planes, in meV per formula unit": {"r²SCAN+rVV10": 19.5, "r²SCAN": 18.6, "PBEsol": 16.1, "LDA": 17.4, "HSE06": 17.0, "methods_agree_on_the_sign": "yes"}, "the barrier on the lowest free path found, in meV per formula unit": {"methods_agree_on_the_sign": "yes", "note": "The two paths lead to different reversed states, by different routes, which the methods can rank differently."}, "the polarisation that reverses by the tetragonal structure, in μC/cm²": {"r²SCAN+rVV10": 0.2, "r²SCAN": 0.0, "PBEsol": 0.1, "LDA": 0.0, "methods_agree_on_the_sign": "too close to tell"}, "the polarisation that reverses across the cation planes, in μC/cm²": {"r²SCAN+rVV10": 1.5, "r²SCAN": 1.5, "PBEsol": 1.6, "LDA": 1.6, "methods_agree_on_the_sign": "yes"}}, "r²SCAN+rVV10_structure_at_the_top_by_the_tetragonal_structure": {"cell_A": [[10.4, 0.0, 0.0], [0.0, 10.15, 0.0], [0.0, 0.0, 10.153]], "fractional_positions": {"Y": "0.9981 0.0023 0.0212; 0.2458 0.2472 0.5210", "Hf": "0.9871 0.0160 0.5102; 0.0021 0.2495 0.2669; 0.0071 0.2495 0.7762; 0.9915 0.5020 0.0289; 0.9912 0.4948 0.5149; 0.0076 0.7447 0.2776; 0.0003 0.7361 0.7870; 0.2491 0.0001 0.2747; 0.2627 0.0092 0.7798; 0.2452 0.2498 0.0231; 0.2543 0.4977 0.2743; 0.2562 0.5089 0.7720; 0.2444 0.7475 0.0264; 0.2638 0.7440 0.5140; 0.4918 0.0050 0.0292; 0.4904 0.0006 0.5282; 0.5073 0.2398 0.2778; 0.5114 0.2454 0.7813; 0.4932 0.5033 0.0258; 0.4952 0.4954 0.5243; 0.5115 0.7417 0.2754; 0.5078 0.7478 0.7771; 0.7544 0.9967 0.2728; 0.7608 0.9994 0.7748; 0.7423 0.2416 0.0277; 0.7409 0.2445 0.5272; 0.7531 0.5009 0.2761; 0.7587 0.4999 0.7745; 0.7427 0.7492 0.0244; 0.7487 0.7453 0.5274", "O": "0.1493 0.1222 0.1493; 0.1004 0.1259 0.3879; 0.1343 0.0804 0.6417; 0.1185 0.1304 0.8910; 0.0882 0.3588 0.1235; 0.1415 0.3786 0.3778; 0.0899 0.3728 0.6372; 0.1661 0.3706 0.8791; 0.1471 0.6141 0.1526; 0.1089 0.6283 0.4089; 0.1553 0.6596 0.6627; 0.1032 0.6210 0.9098; 0.1029 0.8567 0.1424; 0.1517 0.8780 0.4083; 0.1552 0.8630 0.8658; 0.3944 0.1387 0.1460; 0.3608 0.1124 0.3945; 0.3983 0.1316 0.6539; 0.3638 0.1365 0.9016; 0.3379 0.3956 0.1270; 0.4033 0.3734 0.3835; 0.3432 0.4044 0.6318; 0.4156 0.3907 0.8791; 0.3968 0.6419 0.1397; 0.3605 0.6194 0.3909; 0.4083 0.6417 0.6364; 0.3543 0.6370 0.8919; 0.3404 0.8944 0.1295; 0.4067 0.8664 0.3905; 0.3348 0.8900 0.6326; 0.4104 0.8890 0.8821; 0.6414 0.1127 0.1472; 0.6051 0.1102 0.3976; 0.6473 0.1107 0.6458; 0.6100 0.1122 0.8979; 0.5868 0.3577 0.1279; 0.6557 0.3583 0.3789; 0.5891 0.3544 0.6285; 0.6667 0.3565 0.8766; 0.6466 0.6147 0.1441; 0.6074 0.6109 0.3940; 0.6533 0.6127 0.6435; 0.6046 0.6136 0.8936; 0.5901 0.8613 0.1318; 0.6623 0.8550 0.3803; 0.5980 0.8608 0.6308; 0.6589 0.8599 0.8787; 0.8852 0.1389 0.1494; 0.8525 0.1263 0.3986; 0.8945 0.1417 0.6414; 0.8562 0.1364 0.8897; 0.8365 0.3907 0.1266; 0.9001 0.3824 0.3783; 0.8367 0.3900 0.6250; 0.9157 0.3918 0.8768; 0.8975 0.6323 0.1515; 0.8557 0.6282 0.3992; 0.9040 0.6276 0.6484; 0.8553 0.6307 0.8990; 0.8383 0.8827 0.1315; 0.9086 0.8867 0.3739; 0.8655 0.8835 0.6274; 0.9000 0.8796 0.8754"}}, "notes_on_the_results": {"doubts": ["In LDA the band with the layers changing roles settled on another way than in r²SCAN+rVV10, so its top (41.6 meV per formula unit) isn't counted as this route's barrier."]}, "run_times": ["tighter r²SCAN+rVV10 relaxations of the phases in our DFT code, 5 runs (95 atoms): 65 to 83 s each on 8 vCPUs (AMD EPYC 9755).", "one route's r²SCAN+rVV10 relaxations and elastic bands in our DFT code, with starts and steps from PET-MAD, 3 runs (95 atoms): 418 to 644 s each on 16 vCPUs (AMD EPYC).", "a search for paths with PET-MAD, and its r²SCAN+rVV10 saddles in our DFT code, 2 runs (95 atoms): 1,434 to 2,124 s each on 16 vCPUs (AMD EPYC 9755, Intel Xeon Platinum 8488C).", "r²SCAN+rVV10 single points in our DFT code, with a search for lower electronic states and Bader charges (95 atoms): 1,832 s on 8 vCPUs (AMD EPYC 9755).", "the phases, bands and saddle relaxed again in r²SCAN, in our DFT code, with steps from PET-MAD (95 atoms): 2,598 s on 8 vCPUs (AMD EPYC 9755).", "tighter r²SCAN relaxations of the phases in our DFT code (95 atoms): 313 s on 8 vCPUs (AMD EPYC 9755).", "r²SCAN single points in our DFT code, with a search for lower electronic states (95 atoms): 1,032 s on 8 vCPUs (AMD EPYC 9755).", "the phases, bands and saddle relaxed again in PBEsol, in our DFT code, with steps from PET-MAD (95 atoms): 1,513 s on 8 vCPUs (AMD EPYC 9755).", "tighter PBEsol relaxations of the phases in our DFT code (95 atoms): 279 s on 8 vCPUs (AMD EPYC 9755).", "PBEsol single points in our DFT code, with a search for lower electronic states (95 atoms): 266 s on 8 vCPUs (AMD EPYC 9755).", "the phases, bands and saddle relaxed again in LDA, in our DFT code, with steps from PET-MAD (95 atoms): 3,210 s on 8 vCPUs (AMD EPYC 9755).", "tighter LDA relaxations of the phases in our DFT code (95 atoms): 204 s on 8 vCPUs (AMD EPYC 9755).", "LDA single points in our DFT code, with a search for lower electronic states (95 atoms): 191 s on 8 vCPUs (AMD EPYC 9755).", "HSE06 single points in our DFT code, with a search for lower electronic states, 2 runs (95 atoms): 80 to 89 s each on one H100.", "r²SCAN+rVV10 single points in our DFT code, with a search for lower electronic states and Berry phases (95 atoms): 909 s on 16 vCPUs (AMD EPYC).", "r²SCAN single points in our DFT code, with a search for lower electronic states and Berry phases (95 atoms): 2,798 s on 8 vCPUs (AMD EPYC 9755).", "PBEsol single points in our DFT code, with a search for lower electronic states and Berry phases (95 atoms): 641 s on 8 vCPUs (AMD EPYC 9755).", "LDA single points in our DFT code, with a search for lower electronic states and Berry phases (95 atoms): 651 s on 8 vCPUs (AMD EPYC 9755).", "one route's r²SCAN+rVV10 relaxations and elastic bands in our DFT code, with starts and steps from PET-MAD (95 atoms): 728 s on 8 vCPUs (AMD EPYC 9755).", "r²SCAN+rVV10 single points in our DFT code, with a search for lower electronic states (95 atoms): 204 s on 8 vCPUs (AMD EPYC 9755)."]}